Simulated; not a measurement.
{"formula": "Ti8PdSn2", "space_group": "C2/m", "property": "plasma frequency and Fermi velocity", "method": {"name": "r²SCAN", "program": "The DFT code and BoltzTraP2 26.3.1", "known_error": "In our tests on 28 metals, its plasma frequencies missed the measured ones by 13% in the median and were mostly too high, most of all in the magnets Fe and FeSn, at 1.7 and 2.6 times the measured."}, "notes": ["BoltzTraP2 interpolated the bands from 767 irreducible k-points. The sums over the Fermi surface are at 300 K, without spin–orbit coupling. The plasma frequency is Drude's, unscreened. All electrons are taken to have one mean free path λ, which isn't calculated. Correlations that make electrons heavier are left out.", "These are the figures of the magnetic order that is given, and can change much with that order.", "The remaining notes are on the crystal's structure and ground state.", "r²SCAN can give a metal moments that are too large, or that the real one lacks, and can choose the wrong order."], "caution": "The crystal's structure or ground state is in some doubt; see the notes after the results.", "structure": {"cell": {"a": 15.427, "b": 4.663, "c": 5.407, "beta": 91.94}, "sites": [["Ti", "4i", 0.0852, 0, 0.5596], ["Ti", "4i", 0.1654, 0, 0.119], ["Ti", "4i", 0.2672, 0, 0.6602], ["Ti", "4i", 0.4559, 0, 0.7196], ["Pd", "2a", 0, 0, 0], ["Sn", "4i", 0.3511, 0, 0.19]], "relaxed_in": "r²SCAN", "starting_structure": "a calculated one from the Alexandria database"}, "values": {"plasma_frequency_eV": 1.39, "rms_fermi_velocity_1e5_m_per_s": 1.23, "resistivity_times_mean_free_path_1e-16_ohm_m2": 34.9, "lowest_plasma_frequency_eV": 1.24, "highest_plasma_frequency_eV": 1.59, "resistivity_times_mean_free_path_along_best_axis_1e-16_ohm_m2": 29.2, "resistivity_times_mean_free_path_along_worst_axis_1e-16_ohm_m2": 42.6}, "ground_state": {"method": "r²SCAN", "program": "dft", "energy_above_hull_meV_per_atom": 64, "magnetic_order": "antiferromagnetic"}, "notes_on_the_results": {"notes": ["The plasma frequency is 1.59 eV at 6° from [10−1], 1.32 along b and 1.24 at 25° from the normal to the ab plane, with a root mean square of 1.39. On their own k-mesh, these sums have 0.87 states per eV and atom at the Fermi level.", "The resistivity times λ is 29.2 × 10⁻¹⁶ Ω m² at 7° from [10−1], 35.5 along b and 42.6 at 26° from the normal to the ab plane, with a harmonic mean of 34.9.", "The remaining notes are on the crystal's structure and ground state.", "Against the structure on which the magnetic orders were first compared, the lowest one's relaxation strains the crystal by up to 1.4% and shifts atoms by up to 0.06 Å."]}, "run_times": {"this_property": ["r²SCAN single point with band energies, 6 runs (11 atoms, 480 k-points, spin-polarised): from 63 s (bands at 112 k-points) to 98 s (bands at 320 k-points) on 16 vCPUs (AMD EPYC), summing to 7.7 min.", "BoltzTraP2, band interpolation and Boltzmann transport, 3 runs (11 atoms, 16 bands): from 6 s (112 irreducible k-points) to 7 s (314 irreducible k-points) on 4 vCPUs, summing to 19 s.", "Together these used 2.1 vCPU-hours."]}}